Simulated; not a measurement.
{"formula": "Rb3AgHg2Cl8", "space_group": "P-3m1", "property": "band gap", "method": {"name": "HSE06, without phonons or spin–orbit coupling, but for the values that name the coupling", "program": "dft", "known_error": "In our tests on 80 compounds of Cu or Ag, HSE06 missed the measured gap by 0.35 eV on average, and was usually too narrow."}, "notes": ["The change that spin–orbit coupling makes to the gap is from HSE06 made self-consistent with it."], "values": {"band_gap_eV": 2.64, "gap_type": "direct", "valence_top_at": "Γ", "conduction_bottom_at": "Γ", "least_direct_gap_eV": 2.64, "band_gap_with_spin_orbit_eV": 2.58, "least_direct_gap_with_spin_orbit_eV": 2.58}, "structure": {"cell": {"a": 7.226, "c": 9.462}, "sites": [["Rb", "1a", 0, 0, 0], ["Rb", "2d", "1/3", "2/3", 0.406], ["Ag", "1b", 0, 0, 0.5], ["Hg", "2d", "1/3", "2/3", 0.8248], ["Cl", "2d", "1/3", "2/3", 0.077], ["Cl", "6i", 0.1614, 0.8386, 0.6823]], "relaxed_in": "r²SCAN+rVV10", "starting_structure": "a calculated one from the Alexandria database"}, "ground_state": {"method": "r²SCAN+rVV10", "program": "dft", "energy_above_hull_meV_per_atom": 60, "band_gap_eV": 1.75, "band_gap_with_spin_orbit_eV": 1.69, "magnetic_order": "none"}, "run_times": {"this_property": ["HSE06 single point with band energies (14 atoms, 36 k-points, bands at 3 k-points): 75 s on 16 vCPUs (Intel Xeon).", "HSE06 single point (14 atoms, 18 k-points): 23 s on 16 vCPUs (Intel Xeon).", "HSE06+SOC single point (14 atoms, 18 k-points): 2.9 min on 16 vCPUs (Intel Xeon).", "Together these used 73 vCPU-minutes."]}}